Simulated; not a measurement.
{"formula": "Cs3KCa2F9", "space_group": "P-3m1", "property": "electric field gradients and quadrupole couplings", "method": {"name": "r²SCAN", "program": "dft", "known_error": "In our tests on 74 crystals, none a known magnet or with a U, 83 quadrupole couplings lay typically 10% from the measured ones, but small ones can be far off, and in four salts with nearly degenerate d orbitals Fe's Mössbauer splittings were mostly 1.6 to 3 times too large."}, "notes": ["The gradients are for atoms at rest. Vzz is the tensor's principal value of largest size. A coupling is the size of eQVzz/h, for the isotope's tabulated quadrupole moment Q (Stone, IAEA, INDC(NDS)-0833, 2021). A site's number counts its element's sites in the structure's order.", "The gradients are those of the magnetic state, whose order, uneven filling of the orbitals or slight distortion can give a site a gradient or an asymmetry that the structure's symmetry forbids. Where it makes a site's atoms differ, the largest is given. An NQR line leaves out the hyperfine field of that order, which would split it.", "The remaining notes are on the crystal's structure and ground state.", "r²SCAN can give a metal moments that are too large, or that the real one lacks, and can choose the wrong order."], "caution": "Some of these results are doubtful; see the notes after them.", "values": {"sites": {"Cs1": {"Vzz_1e21_V_per_m2": 1.04, "asymmetry": 0.0, "isotope": "133Cs", "quadrupole_coupling_size_MHz": 0.087, "highest_NQR_line_MHz": 0.019}, "Cs2": {"Vzz_1e21_V_per_m2": 0.17, "asymmetry": 0.0, "isotope": "133Cs", "quadrupole_coupling_size_MHz": 0.014, "highest_NQR_line_MHz": 0.003}, "K": {"Vzz_1e21_V_per_m2": -0.51, "asymmetry": 0.0, "Vzz_axis": "along c", "isotope": "39K", "quadrupole_coupling_size_MHz": 0.741, "highest_NQR_line_MHz": 0.37}, "Ca": {"Vzz_1e21_V_per_m2": -0.09, "asymmetry": 0.0, "isotope": "43Ca", "quadrupole_coupling_size_MHz": 0.093, "highest_NQR_line_MHz": 0.02}, "F1": {"Vzz_1e21_V_per_m2": 0.93, "asymmetry": 0.51}, "F2": {"Vzz_1e21_V_per_m2": 4.62, "asymmetry": 0.7}}}, "structure": {"cell": {"a": 6.543, "c": 8.182}, "sites": [["Cs", "1a", 0, 0, 0], ["Cs", "2d", "1/3", "2/3", 0.3468], ["K", "1b", 0, 0, 0.5], ["Ca", "2d", "1/3", "2/3", 0.8533], ["F", "3e", 0.5, 0, 0], ["F", "6i", 0.1792, 0.8208, 0.6847]], "relaxed_in": "r²SCAN", "starting_structure": "a calculated one from the Alexandria database"}, "ground_state": {"method": "r²SCAN", "program": "dft", "energy_above_hull_meV_per_atom": 60, "magnetic_order": "ferromagnetic", "kind_of_order_is_decided_in_this_method": false}, "notes_on_the_results": {"notes": ["At Cs1, Cs2, Ca, F1 and F2, a coarser mesh of k-points may change the gradient by up to a quarter, or by 0.04 × 10²¹ V/m² where it is small.", "The remaining notes are on the crystal's structure and ground state.", "The magnetic order is undecided, since the lowest states are too close to rank with confidence.", "The ground state's Fermi level lies less than 0.1 eV below a gap of about 7.5 eV, with 1 hole between them for every 15 atoms. The crystal's carriers and moments are those of holes in its anions' p bands. A functional without exact exchange spreads such holes too far, and so can a hybrid on the same symmetric structure. A real crystal would probably trap them, on single anions or in bonds between two, and not be a magnetic metal."]}, "run_times": {"this_property": ["r²SCAN single point with electric field gradients, 2 runs (15 atoms, spin-polarised): 37 s (288 k-points) and 90 s (800 k-points) on 16 vCPUs (Intel Xeon)."]}}